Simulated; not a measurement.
{"formula": "B6P", "space_group": "R-3m", "property": "point defect", "of": {"defect": "O on P's site"}, "method": {"name": "r²SCAN supercell at one k-point, searched from several starting structures in PBEsol, corrected for its size, and set against HSE06's band edges", "program": "VASP 6.6.1, with our DFT code for the band edges and the permittivity, and pydefect 0.10.1 for the correction"}, "notes": ["Charges from +1 to −1 were calculated, in a supercell of 112 atoms whose images lie 10.5 Å apart. There, at one mean-value k-point, away from Γ, VASP relaxed eleven defect structures with PBEsol, and then, with r²SCAN, the best at each charge that the defect held. A relaxation stops, often at its first step in the second functional, once it is predicted to gain under 4 meV more in the first or 8 meV in the second, and that gain is counted. One that runs out of steps may have up to 50 meV left. The size correction (after Kumagai and Oba) uses a static permittivity of 7.5 to 7.7 by axis.", "O₂ is taken as no richer than at 1000 K and 1 bar, and all else is at 0 K.", "The remaining notes are on the crystal's structure and ground state.", "The gap in r²SCAN is typically 20 to 30% too narrow, by our tests."], "caution": "Some of these results are doubtful; see the notes after them.", "structure": {"cell": {"a": 5.98, "c": 11.829}, "sites": [["B", "18h", 0.1046, 0.8954, 0.3826], ["B", "18h", 0.1555, 0.8445, 0.5284], ["P", "6c", 0, 0, 0.0949]], "relaxed_in": "r²SCAN", "starting_structure": "a calculated one from the Materials Project"}, "values": {"host_band_gap_eV": 3.22, "stable_charges": [1, 0, -1], "transition_levels": [{"charges": "+1/0", "above_valence_band_eV": 0.46, "below_conduction_band_eV": 2.76}, {"charges": "0/-1", "above_valence_band_eV": 2.24, "below_conduction_band_eV": 0.98}], "formation_energy_with_fermi_level_at_valence_band_top_eV": {"+1": 2.58, "0": 3.04, "-1": 5.28}, "formation_energy_with_fermi_level_in_mid_gap_eV": 3.04, "growth_for_these_energies": {"favours_the_defect": "most", "chemical_potentials_from_elements_at_0_K_eV": {"O": -4.11, "P": -1.12}, "in_equilibrium_with": ["solid B₆O from the Materials Project"]}, "unpaired_electrons": {"+1": 0, "0": 1, "-1": 0}, "capture_of_a_carrier": {"charge_before": -1, "captures": "hole", "zero_phonon_line_eV": 2.24, "relaxation_energy_eV": 0.27, "mean_phonon_energy_meV": 64, "huang_rhys_factor": 4.2, "classical_barrier_to_nonradiative_capture_eV": 3.65, "emission_peak_if_radiative_eV": 1.97, "emission_width_at_300_K_eV": 0.33}}, "ground_state": {"method": "r²SCAN", "program": "our DFT code", "energy_above_hull_meV_per_atom": 0, "magnetic_order": "none"}, "notes_on_the_results": {"notes": ["Aligned by the mean electrostatic potential, HSE06's valence-band top lies 0.36 eV below r²SCAN's, and its conduction-band bottom 0.17 eV above r²SCAN's, whose gap is 2.68 eV with the supercell's settings. Unless it is said below, a deep level stays put while those edges move, so its depth changes by that edge's shift.", "At a charge of +1, it has 3 B at 1.65 Å, where P had 3 B at 1.91 Å and 1 P at 2.24 Å (of which 1 P is now 3.01 Å away), and lies 0.4 Å off the site. At a charge of 0, with one unpaired electron and 62% of the atoms' spin on one P, it has 3 B at 1.64 Å, where P had 3 B at 1.91 Å and 1 P at 2.24 Å (of which 1 P is now 2.94 Å away), and lies 0.5 Å off the site. At a charge of −1, it has 3 B at 1.63 Å, where P had 3 B at 1.91 Å and 1 P at 2.24 Å (of which 1 P is now 2.92 Å away), and lies 0.6 Å off the site.", "At a charge of −1 the defect can capture a hole from the valence-band top, which frees 2.24 eV. The atoms then move, by 1.1 amu^½ Å in mass-weighted distance, and give 0.27 eV to phonons, so the emission peaks at 1.97 eV. By the forces that set off that motion, the phonons' mean energy is 64 meV, and so the Huang–Rhys factor is 4.2. That makes the band 0.31 eV wide at half its height in the cold, and 0.33 eV at 300 K. The two states' parabolas cross 3.6 eV up, which is the classical barrier to capture without light. Any error in HSE06's gap passes into these energies. Stiff modes rule the phonons' mean energy, so the Huang–Rhys factor is a lower bound. In our tests in GaN, this method's emission peaks were 0.15 to 0.9 eV too low.", "Only the nearest neighbours are listed, so longer bonds may be left out. HSE06 often makes so wide a gap too narrow, by a few tenths of an eV or, in the widest, by over 2 eV, so levels may lie further from one edge or both than is given, and one just inside the true gap may be missed. The edges' error also passes into the formation energies of charged states, and of those with a shallow or localised carrier."], "on_the_method": {"known_error": "Twenty donors' levels were 0.15 eV from measured ones on average, but the seven deeper than 0.1 eV were 0.4 off and the worst 1.4; formation energies were 0.5 eV off for Schottky and Frenkel pairs, nearly all in halides, and a like calculation of neutral oxygen vacancies was 0.8 eV off."}}, "run_times": {"this_property": ["Our DFT code, r²SCAN single point (14 atoms, 80 k-points): 5 s on 4 vCPUs (Intel Xeon 6975P-C).", "Our DFT code, HSE06 single point with band energies (14 atoms, 80 k-points, bands at 4 k-points): 27 s on 16 vCPUs (AMD EPYC).", "Our DFT code, r²SCAN single point with band energies (14 atoms, 175 k-points, bands at 4 k-points): 13 s on 4 vCPUs (AMD EPYC 7571).", "Our DFT code, r²SCAN DFPT Γ-point phonons, permittivity and Born charges with their ground state (14 atoms, 5×5×5 k-mesh, further k-points of its own for the field's response): 17 s on 16 vCPUs (AMD EPYC).", "pydefect, finite-size charge corrections, 11 runs: 2 to 3 s each on 4 vCPUs (AMD EPYC), summing to 31 s.", "Its runs, timed or not, include those on the perfect crystal, and any on an element, but not those behind its hull of competing phases."]}}